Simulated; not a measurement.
{"property": "core-level binding energies and their shifts (XPS)", "surface": "amorphous HfO₂ with 6.7 OH per nm²", "species": "SiF2 (silicon difluoride), adsorbed whole. Its Si is bonded to 1 O of the surface; 1 of its F is bonded to 1 Hf of the surface. It accepts 1 hydrogen bond.", "structure_from": "r²SCAN+rVV10 in our DFT code relaxed it, after a search with a learned potential. It's the lowest structure found in which the adsorbate stays whole, and its reactions, which may lead lower, weren't searched for. In that functional it lies at -1.40 eV from the clean slab and the free adsorbate.", "series": ["Core levels after adsorption of SiF2 on hydroxylated amorphous oxides, changing the oxide"], "slab": "The slab was cut from a glass that the learned potential PET-MAD-S 1.6 quenched from the melt, and that r²SCAN+rVV10 relaxed to zero stress. Its lower part is held, and carries three split water molecules. That potential placed the water, and annealed the slab, and r²SCAN+rVV10 then chose among several forms. Here its cell has 63 O, 28 Hf, 14 H, Si and 2 F in all, on 1.19 nm², which makes 0.84 of the added species per nm². This is one patch of 1.2 nm² of one glass, whose sites differ from each other and from other patches'.", "definition": "A binding energy is the energy that takes one electron out of that atom's core shell, with the other electrons relaxed and the nuclei held, as in the main line of an X-ray photoelectron spectrum (XPS). It counts from the clean face's vacuum level, with the substrate's own lines held where they are on the clean face, as spectra are aligned in practice. A measured spectrum counts from the sample's Fermi level, and so lies several eV lower, so it's the distances between the lines here, the substrate's included, that compare with one. A shift is this line less the other, so that a positive one is a higher binding energy. Its initial-state part is the change in the depth of the shell's Kohn–Sham level without a hole, and its final-state part is the rest, which is negative where the hole is better screened. Satellites, multiplets and vibrations are left out.", "method": "Plane-wave PAW DFT in VASP 6.6.1, in r²SCAN, HSE06 and PBEsol, all on that one structure, with a cutoff of 450 eV, real-space projectors, Gaussian smearing of 0.05 eV, the Γ point, and the Coulomb kernel cut off across the vacuum. The PAW files are O, Hf_sv_GW, H, Si_GW and F. Each energy is the difference of two self-consistent total energies, with and without the hole (ΔSCF). The hole is spherical and has no spin, and the rest of the core is frozen. The runs have no spin. The electron leaves the slab. Our own classical correction turns the thin slab, with a hole in every cell, into a thick solid with one hole. It treats the hole as a charge in a layered dielectric (after Komsa and Pasquarello, Phys. Rev. Lett. 110, 095505, 2013), whose permittivity is the slab's own answer to a field in r²SCAN. With a hole the bands' fillings are held, with few or no empty bands, so VASP's warnings of too few bands and of their order are expected. The energy is minimised until a step gains under 3 meV, or for at most 16 steps (twice, if those still gain over 30), in PBEsol from the ground state's orbitals, and then in each other functional from the last one's. That aims at the state which grows out of the ground state, though where the hole pulls an empty level down, electrons can drift into it. Charges are Bader's, from critic2, and count the hole's own. They're only a rough guide to a shift, since a hole makes its atom's basin swell, and the border between two atoms of one element moves easily. So a species' gain of Bader electrons overstates what the hole draws from the slab, most of all where its atom is bonded to the surface. A bond here is a distance within about 0.4 Å of the sum of two covalent radii.", "scale": "The calculation gives only differences, so each functional is made to match one measured line of each element, which no shift depends on: Si 2p3/2 at 107.1 eV in SiH4 gas (our estimate from the 107.3 eV that Ozaki et al., 2016 give for Si 2p, which we take for the doublet's centre); F 1s at 694.31 eV in HF gas (as given by Beach, 1985); Hf 4f7/2 at 14.2 eV from the Fermi level in hafnium (as given by the X-Ray Data Booklet), with HSE06 made to match r²SCAN on HfCl4 gas instead; O 1s at 539.9 eV in H2O gas (as given by Ozaki et al., 2016). ", "known_errors": "Our lab check was on OH, water and small molecules on oxides, half of them on TiO₂. r²SCAN missed 14 measured shifts between two lines of one element in one sample by 0.30 eV on average, or 11% of their mean size (HSE06 by 0.31 eV and PBEsol by 0.29 eV), and by 1.1 at most, and had the right sign in 14 of the 14 of 0.2 eV or more. It missed 4 distances between lines of unlike elements by 0.34 eV on average, or 0.16% (HSE06 by 0.26 eV and PBEsol by 0.53 eV), and by 0.5 at most. That met our own marks. It had no case like this one, with such a species on this sort of substrate, so these values' errors may be larger. A transition metal's own line in a compound is less sure: r²SCAN missed 6 measured shifts of Ti, Cr, Fe and Co between gases by 0.45 eV on average, or 18% (HSE06 by 0.30 eV). The scale of Hf is set in a metallic crystal, and carries over to other materials less well. On such scales r²SCAN's binding energies of gases were off from measurements by -0.1 to +0.1 eV for Sn, -1.2 to -0.3 eV for Ti, -1.1 to -0.3 eV for Cr, +0.3 to +0.4 eV for Fe and +0.2 to +0.9 eV for Co (at most 0.3%), and no other element was tested. A distance between such a line and another element's has that error too, and shifts between like compounds should be surer. On the molecules by which we chose the PAW files, r²SCAN's shifts differed on average from those of all-electron PySCF, whose whole core relaxes, by 0.18 eV for Si (7%; 6 molecules; 0.11 eV in the final-state part alone), 0.03 eV for F (3%; 8 molecules; 0.01 eV in the final-state part alone), 0.04 eV for Hf (2%; 3 molecules; 0.25 eV in the final-state part alone) and 0.03 eV for O (2%; 8 molecules; 0.05 eV in the final-state part alone). In tests on a few insulators and semiconductors, a line moved by 0.03 eV on average and 0.16 at most with the holes twice as far apart, at the same coverage (21 holes, in PBEsol); by 0.03 eV on average and 0.10 at most with a thicker slab (9 holes, in PBEsol); by 0.01 eV on average and 0.08 at most with a finer k-mesh (15 holes, in PBEsol); by 0.03 eV on average and 0.13 at most with a cutoff of 600 eV and exact projectors (9 holes, in r²SCAN). Between our thin slabs of one compound, the distance of the substrate's own lines from each other varies by up to about 0.4 eV (0.7 in SrTiO₃). No shift of a surface species from a free molecule was checked against measurements, and such a one also has the error of the face's vacuum level. The lines are for this coverage, and include the field of the species in the other cells. In three PBEsol tests outside metals, a quarter of the coverage moved a line by 0.14 to 0.37 eV, or 14 to 27% of the species' change to the vacuum level. A line also depends on its structure: bonds 0.02 Å shorter moved one molecule's Hf 4f by 0.22 eV.", "substrate": {"about": "Its own lines are of a hole on one atom near the clean slab's middle, which is only 6 Å under its outermost atoms, moved by their initial-state shifts to the mean of that element's atoms there.", "binding_energy_eV": {"Hf 4f7/2": {"r²SCAN": 20.53, "HSE06": 20.5, "PBEsol": 20.19}, "O 1s": {"r²SCAN": 534.35, "HSE06": 534.35, "PBEsol": 534.51}}, "standard_deviation_of_those_atoms'_levels_in_r²SCAN_eV": {"Hf": 0.2, "O": 0.3}, "electronic_permittivity_in_the_slab's_middle_in_r²SCAN": 4.3, "change_of_the_vacuum_level_from_the_clean_face's_in_r²SCAN_eV": 0.84}, "lines": [{"line": "Si 2p3/2", "atom": "Si1", "which_is": "Si in SiF2, bonded to 2 F, and to O of the surface", "atoms_like_it_with_itself": 1, "bond_lengths_ang": {"F": [1.66, 1.72], "surface O": [1.79]}, "height_over_the_clean_face's_outermost_heavy_atom_ang": 1.6, "binding_energy_eV": {"r²SCAN": 106.68, "HSE06": 106.83, "PBEsol": 106.64}, "shifts": [{"from": "free SiF2's Si bonded to 2 F", "eV": {"r²SCAN": -3.52, "HSE06": -3.52, "PBEsol": -3.55}, "initial-state_part_in_r²SCAN_eV": -1.67, "final-state_part_in_r²SCAN_eV": -1.85}], "in_r²SCAN": {"bader_charge_without_and_with_the_hole_e": [1.72, 2.17], "species'_gain_of_bader_electrons_with_the_hole": 0.28, "correction_for_the_hole's_images_already_included_eV": 3.12}}, {"line": "F 1s", "atom": "F2", "which_is": "F in SiF2, bonded to Si, and to Hf of the surface", "atoms_like_it_with_itself": 1, "bond_lengths_ang": {"Si": [1.72], "surface Hf": [2.45]}, "height_over_the_clean_face's_outermost_heavy_atom_ang": 0.7, "binding_energy_eV": {"r²SCAN": 690.38, "HSE06": 690.29, "PBEsol": 690.32}, "shifts": [{"from": "free SiF2's F bonded to Si", "eV": {"r²SCAN": -2.84, "HSE06": -2.83, "PBEsol": -2.89}, "initial-state_part_in_r²SCAN_eV": -1.19, "final-state_part_in_r²SCAN_eV": -1.65}], "in_r²SCAN": {"bader_charge_without_and_with_the_hole_e": [-0.87, -0.08], "species'_gain_of_bader_electrons_with_the_hole": 0.13, "correction_for_the_hole's_images_already_included_eV": 3.02}}, {"line": "F 1s", "atom": "F3", "which_is": "F in SiF2, bonded to Si", "atoms_like_it_with_itself": 1, "bond_lengths_ang": {"Si": [1.66]}, "hydrogen_bonds": ["accepted from O, 1.88 Å from the H"], "height_over_the_clean_face's_outermost_heavy_atom_ang": 1.3, "binding_energy_eV": {"r²SCAN": 690.36, "HSE06": 690.28, "PBEsol": 690.34}, "shifts": [{"from": "free SiF2's F bonded to Si", "eV": {"r²SCAN": -2.86, "HSE06": -2.83, "PBEsol": -2.87}, "initial-state_part_in_r²SCAN_eV": -1.56, "final-state_part_in_r²SCAN_eV": -1.3}], "in_r²SCAN": {"bader_charge_without_and_with_the_hole_e": [-0.87, -0.05], "species'_gain_of_bader_electrons_with_the_hole": 0.11, "correction_for_the_hole's_images_already_included_eV": 3.12}}, {"line": "Hf 4f7/2", "atom": "Hf4", "which_is": "surface Hf bonded to 7 O, and to F of the species", "atoms_like_it_with_itself": 1, "bond_lengths_ang": {"O": "2.06 to 2.38", "species F": [2.45]}, "height_over_the_clean_face's_outermost_heavy_atom_ang": -1.6, "binding_energy_eV": {"r²SCAN": 21.52, "HSE06": 21.54, "PBEsol": 21.11}, "shifts": [{"from": "the substrate's own line", "eV": {"r²SCAN": 1.0, "HSE06": 1.04, "PBEsol": 0.92}, "initial-state_part_in_r²SCAN_eV": 0.77, "final-state_part_in_r²SCAN_eV": 0.23}], "in_r²SCAN": {"bader_charge_without_and_with_the_hole_e": [2.69, 2.83], "correction_for_the_hole's_images_already_included_eV": 2.62}}, {"line": "O 1s", "atom": "O5", "which_is": "surface O bonded to H and Hf, and to Si of the species", "atoms_like_it_with_itself": 1, "bond_lengths_ang": {"H": [0.96], "Hf": [2.27], "species Si": [1.79]}, "hydrogen_bonds": ["accepted from O, 2.03 Å from the H"], "height_over_the_clean_face's_outermost_heavy_atom_ang": 0.0, "binding_energy_eV": {"r²SCAN": 537.39, "HSE06": 537.37, "PBEsol": 537.36}, "shifts": [{"from": "the substrate's own line", "eV": {"r²SCAN": 3.04, "HSE06": 3.02, "PBEsol": 2.85}, "initial-state_part_in_r²SCAN_eV": 1.62, "final-state_part_in_r²SCAN_eV": 1.42}], "in_r²SCAN": {"bader_charge_without_and_with_the_hole_e": [-1.46, -0.93], "correction_for_the_hole's_images_already_included_eV": 2.95}}], "agreement_of_the_functionals": {"shifts_whose_sign_they_agree_on": 5, "shifts_whose_sign_they_disagree_on": 0, "their_mean_span": "0.09 eV, or 3% of the shifts' mean size"}, "clean_face's_top_atoms'_binding_energies_in_r²SCAN_eV": ["O bonded to H and 2 Hf, 2.6 Å deep: 535.39", "O bonded to H and 2 Hf, 1.3 Å deep: 536.52", "Hf bonded to 6 O, 3.3 Å deep: 20.79", "O bonded to H and Hf, 1.5 Å deep: 535.20", "Hf bonded to 7 O, 3.3 Å deep: 20.74", "O bonded to 3 Hf, 3.4 Å deep: 534.43", "O bonded to 4 Hf, 3.5 Å deep: 533.94", "O bonded to 4 Hf, 3.2 Å deep: 534.44"], "structure": {"about": "In Å, with z along the outward normal. The atoms with lines are numbered, and the rest of the species and the slab's nearest atoms follow.", "cell_ang": [[11.045, 0.0, 0.0], [-0.301, 10.819, 0.0], [0.0, 0.0, 25.0]], "atoms": ["Si1 0.00 0.00 0.00", "F2 -1.16 -0.94 -0.85", "F3 -0.82 1.42 -0.25", "Hf4 -0.46 -0.91 -3.20", "O5 0.82 0.07 -1.59", "H 1.76 -0.14 -1.59", "H -1.54 1.34 -1.98", "H 1.39 1.76 -2.58", "O -1.37 -0.37 -4.96", "O 1.28 -0.27 -4.14", "O -1.56 0.91 -2.85", "O -2.25 -2.10 -2.86", "O 0.47 -2.75 -2.42", "H -2.88 -1.64 -2.29", "O -0.66 -2.69 -4.76", "H 1.20 -0.72 -5.06", "H 0.60 -2.81 -1.47", "O 2.03 2.18 -3.17", "Hf -2.73 -2.25 -4.90", "Hf -2.65 1.24 -4.64", "Hf 0.35 -4.23 -3.95", "O -3.83 -0.52 -4.23"]}, "run_times": ["the ground state of a slab in VASP, in PBEsol and then r²SCAN and then HSE06, with its answer to a field (108 atoms): 1,962 s on 16 vCPUs (Intel Xeon).", "a core hole of a slab in VASP, in PBEsol and then r²SCAN and then HSE06, 5 runs (108 atoms): 1,264 to 1,347 s each on 16 vCPUs (AMD EPYC, Intel Xeon)."]}